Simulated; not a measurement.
{"fragment": "CH3CCH2", "formula": "C3H5", "face": "η₂-CuAl(001)", "about": "Part of a network of reactions for the thermal atomic layer deposition of CuAl on itself. The slab was cut from the crystal at rev-vdW-DF2's lattice (a = 12.064, b = 4.085, c = 6.914 Å), and is 11.3 Å thick, with its lowest 70% of atoms held and Al and Cu outermost. That cell is monoclinic, with β = 124.9°. In rev-vdW-DF2 it had the lowest surface energy of 43 endings of 6 low-index faces that aren't polar, each in its smallest cell, at chemical potentials midway between those of the film's equilibria with its two neighbouring solids. In rev-vdW-DF2's tests of this slab with Cl, CO and an adatom, a finer k-mesh than the energies' moved an energy of adsorption by up to 0.02 eV (1.6%), a wider cell (where the site was the same) by 0.01 eV (1.1%), and more held layers by 0.05 eV (3.6%), where the percentages are of those energies' mean size. The film is taken to be this form of the crystal, though it may grow in another, or be amorphous.", "method": "Plane-wave PAW DFT. rev-vdW-DF2 made the structures and vibrations, from starts that learned potentials proposed, and r²SCAN+rVV10, optB88-vdW and RPBE are single points on those structures. optB88-vdW is close kin to rev-vdW-DF2, so their agreement shows little, and RPBE has no dispersion, so it binds large fragments too weakly. A star marks what is adsorbed. Each fragment is alone in its cell on a clean face, where a film that grows is crowded and rough. Energies are electronic, with no zero-point energy unless they say so. The slab is Al60Cu55, with its lowest 80 atoms held, in a cell of 1.23 nm² by 27.5 Å, with a dipole correction. Its k-mesh is 2×2 shifted for structures and 3×3 shifted for energies, which are extrapolated from a Gaussian smearing of 0.2 eV. Each energy had a search for lower electronic states. rev-vdW-DF2's also tested for a magnet, and the other methods have spin only where it found one. Free molecules and solids were relaxed in rev-vdW-DF2 too, in cells and meshes of their own, and each method has one cutoff for them and the slab. Atoms count as bonded within 1.22 times the sum of their covalent radii plus 0.1 Å, and hollows of different stacking aren't told apart. Wavenumbers are with the slab held still, so by the reduced mass the stretch of a bond to one of its atoms is too low, by up to about half where that atom is much the lighter.", "search": "The learned potential PET-MAD relaxed 112 starts, which were made by docking it at random sites. It then tried 64 changes to the lowest. Another learned potential relaxed 144 more starts. DFT relaxed 5 of the proposed structures.", "known_errors": ["Against 9 binding energies of H, O and small molecules on Ru, Rh and Ir, derived from measurements, the mean absolute error was 0.33 eV (29% of the mean size) in rev-vdW-DF2, 0.49 (43%) in r²SCAN+rVV10, 0.33 (29%) in optB88-vdW and 0.29 (25%) in RPBE. In rev-vdW-DF2, all of them were too strong. RPBE's error is mostly that of NH₃ and two alkanes, which it binds too weakly or not at all. In rev-vdW-DF2, 7 differences between them of over 0.2 eV (0.61 on average) were 25% off, and 100% had the right sign. So rev-vdW-DF2 missed our pass mark (0.2 eV and 25%, with differences under 50% off and 85% right in sign). Trends between faces are barely tested. No measured case had a halogen, a precursor or a large ligand, or was on Mo or a compound.", "A random 75 early fragments were searched again, about three times as hard and from another seed. In rev-vdW-DF2 that found a state over 0.1 eV lower (3% of a mean formation energy) in 6 of them, by at most 0.8 eV. The larger ones among them had had about 50 to 65 starts on PET-MAD, where later ones have 112."], "formation_energy_eV": {"reaction": "3 CH4(g) → CH3CCH2* + 3.5 H2(g)", "rev-vdW-DF2": 2.47, "r²SCAN+rVV10": 2.83, "optB88-vdW": 2.35, "RPBE": 3.37, "range": "1.02 eV, 37% of their mean size (0.48 eV without RPBE)", "signs": "agree"}, "in_rev-vdW-DF2": {"bonded": "C to 1 Al (×2)", "bonds_to_the_slab_Å": {"C1–Al(s)": [2.3], "C4–Al(s)": [2.05]}, "own_bonds_Å": {"C1–H2": 1.1, "C1–H3": 1.1, "C1–C4": 1.38, "C4–C5": 1.5, "C5–H6": 1.1, "C5–H7": 1.11, "C5–H8": 1.1}, "bader_charge_e": -0.91, "bader_charges_e": {"C1": -0.39, "H2": 0.01, "H3": 0.02, "C4": -0.58, "C5": 0.0, "H6": -0.03, "H7": 0.04, "H8": 0.01}, "work_function_eV": {"clean": 4.09, "with_it": 3.83}, "largest_move_of_a_slab_atom_Å": 0.41, "poses_and_their_eV_above_it_on_the_structures_mesh": [["C to 1 Al (×2)", 0.0], ["C to 1 Al; C to 2 Al", 0.13]], "structure_Å": "C1 0.00 0.00 2.14; H2 0.44 -0.96 1.85; H3 0.50 0.53 2.96; C4 -1.32 0.28 1.81; C5 -2.00 1.37 2.59; H6 -2.81 1.86 2.02; H7 -2.50 0.88 3.45; H8 -1.31 2.13 2.98; Al(s) 0.76 0.88 0.15; Al(s) -2.32 -0.63 0.28"}, "run_times": ["a search for a fragment's poses with the learned potential PET-MAD (123 atoms): 617 s on 16 vCPUs (AMD EPYC).", "relaxations with a learned potential, and not DFT (123 atoms): 37 s on one shared H100.", "rev-vdW-DF2 relaxation of a slab, 6 runs (115 to 123 atoms): 109 to 912 s each on 16 vCPUs (AMD EPYC, Intel Xeon).", "rev-vdW-DF2 single point on a slab, with a search for lower electronic states, 3 runs (115 to 123 atoms): 61 to 696 s each on 16 vCPUs (Intel Xeon).", "r²SCAN+rVV10 single point on a slab, with a search for lower electronic states, 2 runs (115 to 123 atoms): 171 to 532 s each on 16 vCPUs (AMD EPYC, Intel Xeon).", "optB88-vdW single point on a slab, with a search for lower electronic states, 2 runs (115 to 123 atoms): 90 to 266 s each on 16 vCPUs (AMD EPYC, Intel Xeon).", "RPBE single point on a slab, with a search for lower electronic states, 2 runs (115 to 123 atoms): 43 to 163 s each on 16 vCPUs (AMD EPYC, Intel Xeon).", "rev-vdW-DF2 force constants of an adsorbate by finite differences in the DFT code, 2 runs (123 atoms): 480 to 1,746 s each on 16 vCPUs (AMD EPYC, Intel Xeon)."]}